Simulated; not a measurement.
{"formula": "InSiSe3", "space_group": "C2/m", "property": "point defect", "of": {"defect": "S on Se's site", "site": ["Se", "4i", 0.3118, 0, 0.3888]}, "method": {"name": "r²SCAN+rVV10 supercell at one k-point, searched from several starting structures in PBEsol, corrected for its size, and set against HSE06's band edges", "program": "VASP 6.6.1, with our DFT code for the band edges and the permittivity, and pydefect 0.10.1 for the correction"}, "notes": ["Charges from +2 to −2 were calculated, in a supercell of 50 atoms whose images lie 10.4 Å apart. There, at one mean-value k-point, away from Γ, VASP relaxed 17 defect structures with PBEsol, and then, with r²SCAN+rVV10, the best at each charge that the defect held. A relaxation stops, often at its first step in the second functional, once it is predicted to gain under 4 meV more in the first or 8 meV in the second, and that gain is counted. One that runs out of steps may have up to 50 meV left. The size correction (after Kumagai and Oba) uses a static permittivity of 8.6 to 19.3 by axis. Of three sites it is on the one that is lowest at a charge of 0, by 0.06 and 0.12 eV in PBEsol. Its other charges were started only there, and on another site its levels may differ.", "An electron that might trap itself beside it wasn't sought. Only the nearest neighbours are listed, so longer bonds may be left out."], "caution": "Some of these results are doubtful; see the notes after them.", "structure": {"cell": {"a": 13.063, "b": 3.724, "c": 10.424, "beta": 91.78}, "sites": [["In", "4i", 0.0912, 0, 0.4362], ["Si", "4i", 0.403, 0, 0.2054], ["Se", "4i", 0.1432, 0, 0.9197], ["Se", "4i", 0.3118, 0, 0.3888], ["Se", "4i", 0.4239, 0, 0.7574]], "relaxed_in": "r²SCAN+rVV10", "starting_structure": "a calculated one from the Alexandria database"}, "values": {"host_band_gap_eV": 1.25, "stable_charges": [0], "transition_levels": [], "formation_energy_with_fermi_level_at_valence_band_top_eV": {"+2": 0.15, "0": 0.08}, "formation_energy_with_fermi_level_in_mid_gap_eV": 0.08, "growth_for_these_energies": {"favours_the_defect": "most", "chemical_potentials_from_elements_at_0_K_eV": {"S": -1.1, "Se": -0.73}, "in_equilibrium_with": ["the phases into which the crystal would decompose, in its place", "solid SiSe₂ (structure by analogy)", "solid SiS₂ from the Materials Project"]}}, "ground_state": {"method": "r²SCAN+rVV10", "program": "our DFT code", "energy_above_hull_meV_per_atom": 112, "magnetic_order": "none"}, "notes_on_the_results": {"notes": ["Aligned by the mean electrostatic potential, HSE06's valence-band top lies 0.16 eV below r²SCAN+rVV10's, and its conduction-band bottom 0.20 eV above r²SCAN+rVV10's, whose gap is 0.90 eV with the supercell's settings. Unless it is said below, a deep level stays put while those edges move, so its depth changes by that edge's shift.", "The defect is neutral at every Fermi level, with no level in the gap. No positive state was found to be stable in the gap (though the crossing (+2/0) lies only 0.03 eV inside the valence band).", "At a charge of 0, it has 1 Si at 2.12 Å, where Se had 1 Si at 2.28 Å.", "At a charge of +2 it or the atoms near it can rearrange, but the best such structure that was found misses being stable by 0.06 eV where it comes nearest: it has 1 Si at 2.14 Å and 1 In at 2.50 Å, where Se had 1 Si at 2.28 Å, and lies 0.3 Å off the site, and 2 In atoms have moved 0.6 to 0.7 Å off their sites.", "These energies put the crystal 59 meV per atom above its competing phases of other formulas, so it is taken as level with them, which narrows the chemical potentials' range or fixes them.", "No growth is in equilibrium with so unstable a crystal. Its own atoms' chemical potentials are on average 0.06 eV higher than those that are used, and one element's may be many times that, which would shift the formation energies, but not the levels.", "The remaining notes are on the crystal's structure and ground state.", "The crystal lies 112 meV per atom above another structure of this formula, one built by analogy with a form of InSiTe₃, in space group P-31m.", "At its size, the gap in r²SCAN+rVV10 is typically 20 to 40% too narrow, by our tests, and can be under half the real one."], "on_the_method": {"known_error": "This sort of defect wasn't checked systematically, but donors' levels deeper than 0.1 eV were 0.4 eV from measured ones on average, and anion vacancies' 0.6 eV; formation energies were 0.5 eV off for Schottky and Frenkel pairs, nearly all in halides, and a like calculation of neutral oxygen vacancies was 0.8 eV off."}}, "run_times": {"this_property": ["Our DFT code, r²SCAN single point, 2 runs (10 atoms): 14 s (40 k-points) and 23 s (160 k-points) on 4 vCPUs (AMD EPYC).", "Our DFT code, r²SCAN single point with band energies (10 atoms, 40 k-points, bands at 100 k-points): 13 s on 16 vCPUs (AMD EPYC).", "Our DFT code, r²SCAN single point with band energies, 2 runs (10 atoms, 40 k-points): 21 s (bands at 54 k-points) and 25 s (bands at 50 k-points) on 4 vCPUs (AMD EPYC).", "Our DFT code, HSE06 single point with band energies (10 atoms, 80 k-points, bands at 4 k-points): 3.2 min on 16 vCPUs (AMD EPYC).", "Our DFT code, r²SCAN single point with band energies (10 atoms, 96 k-points, bands at 4 k-points): 28 s on 4 vCPUs (Intel Xeon).", "Our DFT code, r²SCAN DFPT Γ-point phonons, permittivity and Born charges with their ground state (10 atoms, 96 k-points, further k-points of its own for the field's response): 44 s on 16 vCPUs (AMD EPYC).", "pydefect, finite-size charge corrections, 34 runs: 2 to 5 s each on 4 vCPUs (AMD EPYC), summing to 1.9 min.", "Its runs, timed or not, include those on the perfect crystal, and any on an element, but not those behind its hull of competing phases."]}}